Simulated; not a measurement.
{"formula": "Ag7AsS6", "space_group": "P2_13", "property": "the band gap in LAK, TASK, mTASK or HLE17, semilocal stand-ins for a hybrid", "method": {"name": "a meta-GGA made for gaps, starting from the crystal as relaxed in r²SCAN", "program": "VASP 6.6.1", "settings": {"functional": "HLE17"}, "run_in": "HLE17", "in_general": "Each meta-GGA is self-consistent on the ground state's structure and magnetic order, without spin–orbit coupling. Against measured gaps, our mean signed errors for s–p semiconductors and for insulators over 4.5 eV were: TASK +0.1 and −0.5 eV, mTASK +0.4 and +0.5, LAK −0.2 and −2.4, HLE17 −0.3 and −1.7, and r²SCAN −0.6 and −2.5. All were low for oxides with empty d shells, and TASK averaged −0.7 in oxides and fluorides. VASP gives the levels, and our own scripts find the band edges. Any check in GPAW calls Libxc through a wrapper of our own for LAK and HLE17, and makes some of its PAW files afresh.", "caveats": ["HLE17's authors scaled its exchange and correlation empirically, partly to match semiconductors' measured band gaps, and this crystal may have been among those used."]}, "values": {"band_gap_in_HLE17_in_eV": 0.91, "excess_of_the_least_direct_gap_over_the_band_gap_in_HLE17_in_eV": 0}, "structure": {"cell": {"a": 10.51}, "sites": [["Ag", "4a", 0.349, 0.349, 0.349], ["Ag", "12b", 0.0126, 0.2792, 0.0097], ["Ag", "12b", 0.0742, 0.8998, 0.7353], ["As", "4a", 0.7482, 0.7482, 0.7482], ["S", "4a", 0.217, 0.217, 0.217], ["S", "4a", 0.4819, 0.4819, 0.4819], ["S", "4a", 0.8691, 0.8691, 0.8691], ["S", "12b", 0.1294, 0.1219, 0.8631]], "relaxed_in": "r²SCAN", "starting_structure": "a measured one from the Crystallography Open Database"}, "notes_on_the_results": {"notes": ["Band gap in HLE17, by VASP, on the structure that r²SCAN gave: 0.91 eV, direct, at Γ.", "Band gap in r²SCAN itself, by our DFT code in the ground state: 0.83 eV, direct, at Γ."]}, "run_times": {"this_calculation": ["VASP, HLE17 ground state and band-edge search (56 atoms, 3×3×3 k-mesh): 1.7 h on 16 vCPUs (AMD EPYC)."]}}